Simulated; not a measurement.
{"formula": "CdS6I2", "space_group": "C2/m", "property": "relaxed structure and formation energy", "method": {"name": "r²SCAN+rVV10", "program": "dft", "known_error": "On layered crystals in our tests, it missed measured formation enthalpies by 0.08 eV per atom and volumes by 1.9% on average. Its competing phases and elements may have used any of our builds. Put on one zero, their energies agreed within 0.13 meV per atom in nine of ten, but about one magnetic run in fifty ended in another state."}, "notes": ["The values with spin–orbit coupling rest on a further run, with no atom moved. All the others leave it out.", "The hull is built from a list of measured and predicted phases of these elements, in the same method. Most of those were relaxed by a learned potential and then loosely by DFT, which in a few left the potential's cell as it was.", "A label such as S1 counts that element's sites, in the structure's order.", "Our list of phases has no other structure of this formula, so none was compared.", "The gap in r²SCAN+rVV10 is typically 20 to 30% too narrow, by our tests."], "values": {"formation_energy_eV_per_atom": -0.197, "energy_above_hull_meV_per_atom": 40, "cohesive_energy_eV_per_atom": 2.72, "band_gap_eV": 2.01, "gap_is_direct": false, "least_direct_gap_eV": 2.05, "density_g_per_cm3": 3.71, "volume_Å3_per_atom": 27.82, "magnetic_order": "none", "formation_energy_with_spin_orbit_eV_per_atom": -0.192, "band_gap_with_spin_orbit_eV": 2.0, "least_direct_gap_with_spin_orbit_eV": 2.05, "dimensions_of_bonding": 2, "is_polar": false, "nearest_neighbours_Å": {"S–S": 2.07, "Cd–S": 2.76, "Cd–I": 2.94}, "neighbours": {"Cd": "2 S at 2.76 Å and 4 I at 2.94 Å [CdS₂I₄ octahedron, angles 83 to 97°]", "S1": "2 S at 2.08 Å (105° apart) and 1 Cd at 2.76 Å", "S2": "2 S at 2.07 and 2.08 Å (100° apart)", "I": "2 Cd at 2.94 Å (91° apart)"}, "lowest_mixture_of_other_formulas": [{"formula": "S", "share_of_atoms": 0.667}, {"formula": "CdI2", "space_group": "P6_3mc", "share_of_atoms": 0.333, "formation_energy_eV_per_atom": -0.71, "structure_is_from": "the Materials Project"}], "energy_above_that_mixture_meV_per_atom": 40}, "structure": {"cell": {"a": 8.888, "b": 13.401, "c": 4.209, "beta": 92.87}, "sites": [["Cd", "2a", 0, 0, 0], ["S", "4i", 0.3068, 0, 0.1443], ["S", "8j", 0.1105, 0.3764, 0.091], ["I", "4h", 0, 0.1533, 0.5]], "relaxed_in": "r²SCAN+rVV10", "before_relaxation": {"source": "a calculated one from the Open Quantum Materials Database", "space_group": "P-1", "cell": {"a": 4.309, "b": 8.012, "c": 8.257, "alpha": 112.28, "beta": 90.74, "gamma": 92.21}, "sites": [["Cd", "1a", 0, 0, 0], ["S", "2i", 0.0769, 0.4835, 0.7263], ["S", "2i", 0.0951, 0.7365, 0.489], ["S", "2i", 0.1468, 0.3063, 0.311], ["I", "2i", 0.4969, 0.8387, 0.1412]]}}, "notes_on_the_results": {"notes": ["DFT reaches this structure both by itself and after a learned potential has taken the relaxation's first steps. No distortion of lower symmetry was looked for, except any that an order of spins or orbitals brings, so the crystal may be unstable against one.", "The crystal's relaxation began in space group P-1 with 9 atoms in the primitive cell, and ended within 0.03 Å of the higher symmetry of space group C2/m.", "Through its 2 S and 4 I, Cd shares edges with 2 Cd.", "The strongest bonds, judged by their lengths, form layers, and the shortest contact between those is S–I at 3.61 Å.", "The formation energy is relative to hcp Cd, orthorhombic S₈ and solid I₂.", "No moments survive from a start with parallel spins.", "The band gap is indirect, from a point near k = (0.04, 0.57, −0.5) to a point near k = (0.32, 0, −0.47). The least direct gap lies at a point near k = (0.32, 0, −0.47). Here k is in the reciprocal axes of the conventional cell."]}, "run_times": {"relaxation_and_ground_state": ["The learned potential PET-MAD, first guess at the structure, which DFT may not use (9 atoms): 10 s on 4 vCPUs (AMD EPYC).", "r²SCAN+rVV10 single point, 2 runs (9 atoms): 7 s (30 k-points) and 23 s (36 k-points, spin-polarised) on 4 vCPUs (Intel Xeon).", "r²SCAN+rVV10 single point (9 atoms, 48 k-points, spin-polarised): 6 s on 16 vCPUs (Intel Xeon).", "r²SCAN+rVV10 relaxation, 4 runs (9 atoms): from 8 s (30 k-points, 5 steps) to 40 s (180 k-points, 2 steps) on 16 vCPUs (Intel Xeon), summing to 70 s.", "r²SCAN+rVV10 single point with band energies, 2 runs (9 atoms, 48 k-points): 5 s (bands at 40 k-points) and 15 s (bands at 148 k-points) on 16 vCPUs (Intel Xeon).", "r²SCAN+rVV10+SOC single point with band energies (9 atoms, 30 k-points, bands at 12 k-points): 13 s on 16 vCPUs (Intel Xeon).", "Together these used 32 vCPU-minutes."]}}